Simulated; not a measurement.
{"formula": "Rb2Mn3Se4", "space_group": "Ibam", "property": "relaxed structure and formation energy", "method": {"name": "r²SCAN+rVV10", "program": "dft", "known_error": "On compounds with a large volume per atom in our tests, it missed measured formation enthalpies by 0.06 eV per atom and volumes by 1.7% on average. Its competing phases and elements may have used one too. Put on one zero, their energies agreed within 0.13 meV per atom in nine of ten, but about one magnetic run in fifty ended in another state."}, "notes": ["A learned potential took the relaxation's first steps, and DFT finished it. No distortion of lower symmetry was looked for, except any that an order of spins or orbitals brings, so the crystal may be unstable against one.", "The hull is built from a list of measured and predicted phases of these elements, in the same method. Most of those were relaxed by a learned potential and then loosely by DFT, which in a few left the potential's cell as it was.", "In our tests the cohesive energies of 22 transition metals missed by 0.4 eV per atom on average, and a compound carries its elements' errors in proportion.", "A label such as Mn1 counts that element's sites, in the structure's order.", "The formation energy is relative to bcc Rb, antiferromagnetic δ-Mn (lower in r²SCAN+rVV10 than its usual form) and trigonal Se.", "Our list of phases has no other structure of this formula, so none was compared.", "Without a U, the gap in r²SCAN+rVV10 of a compound with moments on an open d shell can be several times too narrow.", "r²SCAN+rVV10 can choose the wrong magnetic order, or give one to a crystal that really has none."], "structure": {"cell": {"a": 5.946, "b": 11.679, "c": 14.033}, "sites": [["Rb", "8j", 0.2346, 0.3782, 0], ["Mn", "4a", 0, 0, 0.25], ["Mn", "8g", 0, 0.2601, 0.25], ["Se", "16k", 0.2309, 0.1308, 0.1451]], "relaxed_in": "r²SCAN+rVV10", "before_relaxation": {"source": "a calculated one from the Materials Project", "space_group": "Ibam", "cell": {"a": 6.205, "b": 11.857, "c": 14.241}, "sites": [["Rb", "8j", 0.2363, 0.3788, 0], ["Mn", "4a", 0, 0, 0.25], ["Mn", "8g", 0, 0.2728, 0.25], ["Se", "16k", 0.222, 0.1328, 0.1454]]}}, "values": {"formation_energy_eV_per_atom": -1.2, "energy_above_hull_meV_per_atom": 0, "cohesive_energy_eV_per_atom": 3.74, "band_gap_eV": 2.21, "gap_is_direct": false, "least_direct_gap_eV": 2.26, "density_g_per_cm3": 4.44, "volume_Å3_per_atom": 27.07, "magnetic_order": "antiferromagnetic", "kind_of_order_is_decided_in_this_method": true, "net_moment_μB_per_formula_unit": 0.0, "dimensions_of_bonding": 3, "is_polar": false, "nearest_neighbours_Å": {"Mn–Se": 2.52, "Rb–Se": 3.54}, "neighbours": {"Rb": "8 Se (2 at 3.54, 4 at 3.59 and 2 at 3.62 Å) [RbSe₈ cube]", "Mn1": "4 Se at 2.53 Å and 2 Mn at 3.04 Å [MnSe₄ tetrahedron, angles 106 to 114°]", "Mn2": "4 Se at 2.52 Å and 3 Mn (2 at 2.98 and 1 at 3.04 Å) [MnSe₄ tetrahedron, angles 106 to 119°]", "Se": "3 Mn (2 at 2.52 and 1 at 2.53 Å) and 4 Rb (1 at 3.54, 2 at 3.59 and 1 at 3.62 Å)"}, "shortest_distances_of_other_pairs_Å": {"Rb–Rb": 3.98}, "lowest_mixture_of_other_formulas": [{"formula": "Rb2MnSe2", "space_group": "Ibam", "share_of_atoms": 0.556, "formation_energy_eV_per_atom": -1.282, "structure_is_from": "the Materials Project"}, {"formula": "MnSe", "space_group": "P6_3/mmc", "share_of_atoms": 0.444, "formation_energy_eV_per_atom": -0.93, "structure_is_from": "the Materials Project"}], "energy_above_that_mixture_meV_per_atom": -74}, "notes_on_the_results": {"notes": ["Through its 4 Se, Mn1 shares edges with 2 Mn, and corners with 4 Mn (Mn–Se–Mn 108°). Through its 4 Se, Mn2 shares edges with 3 Mn, and corners with 2 Mn (Mn–Se–Mn 108°). That count leaves out Rb.", "The band gap is indirect, from the zone-boundary point k = (0.5, 0, 0.5) to the zone-boundary point k = (0, 0, 1). The least direct gap lies at Γ. Here k is in the reciprocal axes of the conventional cell."]}, "run_times": {"relaxation_and_ground_state": ["r²SCAN+rVV10 single point, 9 runs (18 atoms, 24 k-points, spin-polarised): from 22 s to 35 s (both of those: light settings) on 4 vCPUs (AMD EPYC), summing to 4.2 min.", "r²SCAN+rVV10 single point, 28 runs (spin-polarised): from 11 s (18 atoms, 24 k-points, light settings) to 38 s (36 atoms, 72 k-points, light settings) on 16 vCPUs (AMD EPYC), summing to 8.9 min.", "r²SCAN+rVV10 relaxation, 3 runs (18 atoms, 24 k-points, spin-polarised, 5 steps): 16 to 35 s each on 16 vCPUs (AMD EPYC), summing to 83 s.", "r²SCAN+rVV10 single point with band energies, 2 runs (18 atoms, 80 k-points, spin-polarised): 39 s (bands at 31 k-points) and 70 s (bands at 59 k-points) on 16 vCPUs (AMD EPYC).", "Together these used 3.5 vCPU-hours."]}}